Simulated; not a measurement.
{"formula": "LiMnPuO6", "space_group": "P-31c", "property": "effective masses", "method": {"name": "r²SCAN without spin–orbit coupling or phonons, as the bare bands' conductivity masses, averaged over each edge's carriers at 300 K", "program": "The DFT code and BoltzTraP2 26.3.1"}, "notes": ["A carrier's mass is the harmonic mean over directions.", "The distance to the next band is the least at one k-point, among the states within 0.1 eV of the edge.", "A density-of-states mass is that of one band with both spins which would hold as many carriers.", "The moments are held in their order, which a real crystal may have lost at 300 K. Another order, even of nearly the same energy, can halve or double a heavy mass.", "In reality an actinide's 5f bands are much changed by spin–orbit coupling and by correlation, which are left out, so the figures for any edge that is made of them are only a rough guide.", "The remaining notes are on the crystal's structure and ground state.", "A partly filled 5f shell has several states in r²SCAN, and a calculation can end in one that is up to 0.1 eV per atom above the lowest, with another gap and another ranking of the magnetic orders.", "r²SCAN puts the filled 5f levels of plutonium too high and the empty ones too low, so the real gap may be much wider than r²SCAN's, as it was by 1.5 to 2 eV in our tests of three dioxides.", "With spin–orbit coupling a gap in r²SCAN is usually too narrow, so it needn't be nearer the real one than the gap without.", "r²SCAN can choose the wrong magnetic order, or give one to a crystal that really has none."], "caution": "Some of these results are doubtful; see the notes after them.", "structure": {"cell": {"a": 5.121, "c": 9.16}, "sites": [["Li", "2b", 0, 0, 0], ["Mn", "2c", "1/3", "2/3", 0.25], ["Pu", "2d", "2/3", "1/3", 0.25], ["O", "12i", 0.0159, 0.3649, 0.1377]], "relaxed_in": "r²SCAN", "starting_structure": "a calculated one from the Alexandria database"}, "values": {"electron_mass_mₑ": 7.6, "electron_masses_by_direction_mₑ": {"in the ab plane": 5.9, "along c": 19}, "electron_density_of_states_mass_mₑ": 11, "effective_density_of_conduction_states_at_300_K_per_cm3": 9.1e+20, "conduction_bottom_at": "M", "distance_to_the_next_conduction_band_of_its_spin_eV": 0.0, "distance_to_the_conduction_bottom_of_the_other_spin_eV": 0.21, "hole_mass_mₑ": 7.4, "hole_masses_by_direction_mₑ": {"in the ab plane": 8.4, "along c": 5.9}, "hole_density_of_states_mass_mₑ": 13, "effective_density_of_valence_states_at_300_K_per_cm3": 1.1e+21, "valence_top_at": "M", "distance_to_the_next_valence_band_of_its_spin_eV": 0.0, "distance_to_the_valence_top_of_the_other_spin_eV": 0.25}, "ground_state": {"method": "r²SCAN", "program": "dft", "energy_above_hull_meV_per_atom": 139, "magnetic_order": "ferromagnetic", "kind_of_order_is_decided_in_this_method": false}, "notes_on_the_results": {"notes": ["HSE06 puts the valence top at Γ, so the holes' masses may differ from these.", "The gap of these bands, 1.38 eV, is well under HSE06's, 2.55, so their edges may be other states than the real ones, or have other shapes.", "The remaining notes are on the crystal's structure and ground state.", "The ground state's moments on plutonium are the spins alone, without the orbital moments that spin–orbit coupling brings. The real moments on plutonium, and their order, may be quite different, or they may vanish.", "The magnetic order is undecided, since the lowest states are too close to rank with confidence.", "The gap depends on the order: in r²SCAN and on the same k-points, another state, with opposed spins and no net moment, has a gap that is 0.06 eV wider."], "on_the_method": {"known_error": "We have no test on magnets or on bands as narrow as its electrons' and holes', whose masses depend strongly on the functional, and whose real carriers often hop as small polarons."}}, "run_times": {"this_property": ["r²SCAN single point with band energies, 6 runs (18 atoms, 256 k-points, spin-polarised): from 10 s (bands at 1 k-point) to 48 s (bands at 320 k-points) on 16 vCPUs, summing to 3.1 min.", "BoltzTraP2, band interpolation and Boltzmann transport (18 atoms, 20 bands, 332 irreducible k-points): 9 s on 4 vCPUs (AMD EPYC).", "Together these used 51 vCPU-minutes."]}}